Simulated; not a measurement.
{"series": "Selective deposition: a molecule's loss from a layer of SiMe₃Cl [chlorotrimethylsilane] on each surface, by heat", "what_changes": "the surface", "about": "These values are gathered from the members' own records, and the series may have further members that aren't given here. A pair of members is compared in the methods that have both. The methods disagree on it if two put it in opposite orders, each by more than any stated margin, and it's otherwise too close to tell if one is within that margin. Signs are counted likewise. A percentage is null where the mean size is within the margin. Agreement between methods doesn't show that they're right.", "quantities": [{"quantity": "the energy of the fastest reaction's top, from the reactants, in eV", "methods_and_checks": ["Each member is the first loss from one small, full layer, of a molecule from its better-held half (or of the nearest pairs, for a disulfide). A molecule's going back as it came is left out of the losses by heat. Which sorts were searched depends on what lies near those molecules, such as a proton of the face's, so a difference between members may be their packings' doing. A lower path, or another reaction altogether, may exist. Plane-wave PAW DFT on slabs in the DFT code. Learned potentials proposed the structures, r²SCAN+rVV10 converged them, and any other method is a single point on those. Energies have no zero-point terms. The fastest of the searched reactions is taken for each member, by transition-state theory at 250 °C and 10 Pa, so its sort can change along the series. No rate can exceed the gas's collisions with a site. A star marks what is bound to the surface, and an amorphous face is one small patch, whose sites may not be typical. A product can fall back until its by-product leaves, or until a further step uses it up, which is assumed to take a second. An H atom that splits off an arriving molecule on a metal is assumed not to return. This method's transition states missed our check against measurements: r²SCAN+rVV10 put 18 of 19, mostly of small molecules on silicon and metals, lower against the gas than experiments do, and was off by 0.38 eV on average (76% of their mean size, or 3.7 decades in a rate at 250 °C), and rev-vdW-DF2 by 0.30 eV (59%). A second check judged r²SCAN+rVV10's mean errors by pass marks that we fixed beforehand. Its measurements are mostly of small molecules, and its desorptions mostly of weakly bound ones, near 200 K. The 55 free-energy barriers to desorption from metals were 22% off, mostly too high, which passes, but is no better than guessing one value for all (rev-vdW-DF2 was 30% off, mostly too low, and misses). Without Au and Ag r²SCAN+rVV10's error is 32%, which would miss. The 31 on bare oxides and graphite were 18% off, which passes (rev-vdW-DF2 was 29% off, and misses). The 20 prefactors of desorption were 1.5 decades off, mostly too high, which only just passes, but is no better than guessing one value for all. The 16 free-energy barriers to a first reaction on metals were 26% off, mostly too low, which misses (rev-vdW-DF2 was 26% off, mostly too low, and misses). The 14 free-energy barriers to a layer's decomposition on metals were 51% off, mostly too high, which misses, and is no better than guessing one value for all (rev-vdW-DF2 was 50% off, and misses). The worst was four times too high, in a perfect layer that left its fragments no free site, and 3 more layers gave no value. The 10 chances that a precursor reacts at a collision were 4.2 decades off, too high in 8, which misses, and is no better than guessing one value for all (rev-vdW-DF2 was 4.0 decades off, too high in 8, and misses). About half of those references are our estimates from the dose that saturates a face, whereas the calculation is for its best site. The 12 chances that H₂ or CH₄ reacts at a collision with a metal were 1.6 decades off, too high in 12, which passes (rev-vdW-DF2 was 1.0 decades off, too high in 10, and passes). The 43 full layers' densities were 27% off, which misses. On metals the outcome was right for 42 of 43 molecules that react on heating, and 18 of 27 that leave whole, which misses. Another 5 of its slowest cases hadn't ended. No rate was checked for a precursor of Mo, Ru or Hf, on a native oxide, or for any precursor on a layer. These are calculated steps on ideal slabs, and no forecast of whether or where a film grows, even where the methods agree. A rule that we built on such steps called 22 of 50 published cases of selective deposition rightly (44%), where always saying “no selectivity” gets 25."], "members": [{"member": "amorphous Al₂O₃ with 7.2 OH per nm²", "note": "C₃H₉OSi* + H* → C₃H₁₀OSi. In r²SCAN+rVV10 its products lie 0.91 eV above that top, which can matter more to its rate.", "r²SCAN+rVV10": 0.47, "rev-vdW-DF2": 0.35, "optB88-vdW": 0.39, "HSE06-D3(BJ)": 0.48, "ωB97M-V": 0.58}, {"member": "amorphous HfO₂ with 6.7 OH per nm²", "note": "C₃H₉OSi* + H* → C₃H₁₀OSi. In r²SCAN+rVV10 its products lie 1.48 eV above that top, which can matter more to its rate.", "r²SCAN+rVV10": 0.8, "rev-vdW-DF2": 0.73, "optB88-vdW": 0.74, "HSE06-D3(BJ)": 0.8, "ωB97M-V": 0.88}, {"member": "bare Mo(110)", "note": "C₃H₉Si* → CH₃* + C₂H₆Si*. Its cell is the wider one. In C₃H₉Si* → CH₃* + C₂H₆Si* nothing was followed to the gas. Its products lie where the path ended, which may be far above their lowest places. So the molecule may decompose nearly as fast as it crosses that top. Only the scission of one of each molecule's Si–C bonds was searched. Its other bonds may part far sooner.", "r²SCAN+rVV10": 0.43, "rev-vdW-DF2": 0.4, "optB88-vdW": 0.43}, {"member": "bare Ru(0001)", "note": "C₃H₈ClSi* → CH₂* + C₂H₆ClSi*. Its cell is the wider one. In C₃H₈ClSi* → CH₂* + C₂H₆ClSi* nothing was followed to the gas. Its products lie where the path ended, which may be far above their lowest places. So the molecule may decompose nearly as fast as it crosses that top. Of the layer's molecules, 2 broke further as it was packed. Only the others were tried, and the best held of those where the better-held half has none. Only the scission of one of each molecule's Si–C bonds was searched. Its other bonds may part far sooner.", "r²SCAN+rVV10": 0.03, "rev-vdW-DF2": 0.01, "optB88-vdW": 0.06}, {"member": "bare TiN(100)", "note": "SiC₃H₉* + Cl* → SiC₂H₆Cl* + CH₃*. Its cell is the wider one. In SiC₃H₉* + Cl* → SiC₂H₆Cl* + CH₃* nothing was followed to the gas. Its products lie where the path ended, which may be far above their lowest places. So the molecule may decompose nearly as fast as it crosses that top. Only the scission of one of each molecule's Si–C bonds was searched. Its other bonds may part far sooner.", "r²SCAN+rVV10": 1.07, "rev-vdW-DF2": 0.98, "optB88-vdW": 0.95}, {"member": "bare W(110)", "note": "C₃H₉Si* → CH₃* + C₂H₆Si*. Its cell is the wider one. In C₃H₉Si* → CH₃* + C₂H₆Si* nothing was followed to the gas. Its products lie where the path ended, which may be far above their lowest places. So the molecule may decompose nearly as fast as it crosses that top. Only the scission of one of each molecule's Si–C bonds was searched. Its other bonds may part far sooner.", "r²SCAN+rVV10": 0.7, "rev-vdW-DF2": 0.67, "optB88-vdW": 0.7}], "agreement": {"margin": 0.03, "all methods": {"on_each_member's_sign": {"agree": 5, "disagree": 0, "too_close_to_tell": 1}, "on_each_pair's_order": {"agree": 14, "disagree": 1}}, "rev-vdW-DF2 against r²SCAN+rVV10": {"on_each_member's_sign": {"agree": 5, "disagree": 0, "too_close_to_tell": 1}, "on_each_pair's_order": {"agree": 14, "disagree": 1}, "mean_difference": -0.06, "mean_absolute_difference_as_percent_of_the_mean_size": 10.3, "mean_absolute_difference_in_changes_between_members_as_percent_of_their_mean_size": 11.0}, "optB88-vdW against r²SCAN+rVV10": {"on_each_member's_sign": {"agree": 5, "disagree": 0, "too_close_to_tell": 1}, "on_each_pair's_order": {"agree": 14, "disagree": 1}, "mean_difference": -0.0383, "mean_absolute_difference_as_percent_of_the_mean_size": 8.3, "mean_absolute_difference_in_changes_between_members_as_percent_of_their_mean_size": 16.1}, "HSE06-D3(BJ) against r²SCAN+rVV10": {"on_each_member's_sign": {"agree": 2, "disagree": 0}, "on_each_pair's_order": {"agree": 1, "disagree": 0}, "mean_difference": 0.005, "mean_absolute_difference_as_percent_of_the_mean_size": 0.8, "mean_absolute_difference_in_changes_between_members_as_percent_of_their_mean_size": 3.0}, "ωB97M-V against r²SCAN+rVV10": {"on_each_member's_sign": {"agree": 2, "disagree": 0}, "on_each_pair's_order": {"agree": 1, "disagree": 0}, "mean_difference": 0.095, "mean_absolute_difference_as_percent_of_the_mean_size": 15.0, "mean_absolute_difference_in_changes_between_members_as_percent_of_their_mean_size": 9.1}}}, {"quantity": "the fastest reaction's effective free-energy barrier G at 250 °C, in eV, such that its rate for a site is (kT/h) exp(−G/kT)", "methods_and_checks": ["Each member is the first loss from one small, full layer, of a molecule from its better-held half (or of the nearest pairs, for a disulfide). A molecule's going back as it came is left out of the losses by heat. Which sorts were searched depends on what lies near those molecules, such as a proton of the face's, so a difference between members may be their packings' doing. A lower path, or another reaction altogether, may exist. Plane-wave PAW DFT on slabs in the DFT code. Learned potentials proposed the structures, r²SCAN+rVV10 converged them, and any other method is a single point on those. Energies have no zero-point terms. The fastest of the searched reactions is taken for each member, by transition-state theory at 250 °C and 10 Pa, so its sort can change along the series. No rate can exceed the gas's collisions with a site. A star marks what is bound to the surface, and an amorphous face is one small patch, whose sites may not be typical. A product can fall back until its by-product leaves, or until a further step uses it up, which is assumed to take a second. An H atom that splits off an arriving molecule on a metal is assumed not to return. This method's transition states missed our check against measurements: r²SCAN+rVV10 put 18 of 19, mostly of small molecules on silicon and metals, lower against the gas than experiments do, and was off by 0.38 eV on average (76% of their mean size, or 3.7 decades in a rate at 250 °C), and rev-vdW-DF2 by 0.30 eV (59%). A second check judged r²SCAN+rVV10's mean errors by pass marks that we fixed beforehand. Its measurements are mostly of small molecules, and its desorptions mostly of weakly bound ones, near 200 K. The 55 free-energy barriers to desorption from metals were 22% off, mostly too high, which passes, but is no better than guessing one value for all (rev-vdW-DF2 was 30% off, mostly too low, and misses). Without Au and Ag r²SCAN+rVV10's error is 32%, which would miss. The 31 on bare oxides and graphite were 18% off, which passes (rev-vdW-DF2 was 29% off, and misses). The 20 prefactors of desorption were 1.5 decades off, mostly too high, which only just passes, but is no better than guessing one value for all. The 16 free-energy barriers to a first reaction on metals were 26% off, mostly too low, which misses (rev-vdW-DF2 was 26% off, mostly too low, and misses). The 14 free-energy barriers to a layer's decomposition on metals were 51% off, mostly too high, which misses, and is no better than guessing one value for all (rev-vdW-DF2 was 50% off, and misses). The worst was four times too high, in a perfect layer that left its fragments no free site, and 3 more layers gave no value. The 10 chances that a precursor reacts at a collision were 4.2 decades off, too high in 8, which misses, and is no better than guessing one value for all (rev-vdW-DF2 was 4.0 decades off, too high in 8, and misses). About half of those references are our estimates from the dose that saturates a face, whereas the calculation is for its best site. The 12 chances that H₂ or CH₄ reacts at a collision with a metal were 1.6 decades off, too high in 12, which passes (rev-vdW-DF2 was 1.0 decades off, too high in 10, and passes). The 43 full layers' densities were 27% off, which misses. On metals the outcome was right for 42 of 43 molecules that react on heating, and 18 of 27 that leave whole, which misses. Another 5 of its slowest cases hadn't ended. No rate was checked for a precursor of Mo, Ru or Hf, on a native oxide, or for any precursor on a layer. These are calculated steps on ideal slabs, and no forecast of whether or where a film grows, even where the methods agree. A rule that we built on such steps called 22 of 50 published cases of selective deposition rightly (44%), where always saying “no selectivity” gets 25."], "members": [{"member": "amorphous Al₂O₃ with 7.2 OH per nm²", "note": "C₃H₉OSi* + H* → C₃H₁₀OSi. In r²SCAN+rVV10 its products lie 0.91 eV above that top, which can matter more to its rate. In r²SCAN+rVV10 that rate is 10^6.6 s⁻¹.", "r²SCAN+rVV10": 0.67, "rev-vdW-DF2": 0.4, "optB88-vdW": 0.67, "HSE06-D3(BJ)": 0.76, "ωB97M-V": 0.75}, {"member": "amorphous HfO₂ with 6.7 OH per nm²", "note": "C₃H₉OSi* + H* → C₃H₁₀OSi. In r²SCAN+rVV10 its products lie 1.48 eV above that top, which can matter more to its rate. In r²SCAN+rVV10 that rate is 10^-2.8 s⁻¹.", "r²SCAN+rVV10": 1.65, "rev-vdW-DF2": 1.39, "optB88-vdW": 1.62, "HSE06-D3(BJ)": 1.68, "ωB97M-V": 1.73}, {"member": "bare Mo(110)", "note": "C₃H₉Si* → CH₃* + C₂H₆Si*. No value is given, since a reaction is crossed far faster than any lasts, so that the rate would rest on what happens next. Its cell is the wider one. In C₃H₉Si* → CH₃* + C₂H₆Si* nothing was followed to the gas. Its products lie where the path ended, which may be far above their lowest places. So the molecule may decompose nearly as fast as it crosses that top. Only the scission of one of each molecule's Si–C bonds was searched. Its other bonds may part far sooner."}, {"member": "bare Ru(0001)", "note": "C₃H₈ClSi* → CH₂* + C₂H₆ClSi*. No value is given, since a reaction is crossed far faster than any lasts, so that the rate would rest on what happens next. Its cell is the wider one. In C₃H₈ClSi* → CH₂* + C₂H₆ClSi* nothing was followed to the gas. Its products lie where the path ended, which may be far above their lowest places. So the molecule may decompose nearly as fast as it crosses that top. Of the layer's molecules, 2 broke further as it was packed. Only the others were tried, and the best held of those where the better-held half has none. Only the scission of one of each molecule's Si–C bonds was searched. Its other bonds may part far sooner."}, {"member": "bare TiN(100)", "note": "SiC₃H₉* + Cl* → SiC₂H₆Cl* + CH₃*. No value is given, since a reaction is crossed far faster than any lasts, so that the rate would rest on what happens next. Its cell is the wider one. In SiC₃H₉* + Cl* → SiC₂H₆Cl* + CH₃* nothing was followed to the gas. Its products lie where the path ended, which may be far above their lowest places. So the molecule may decompose nearly as fast as it crosses that top. Only the scission of one of each molecule's Si–C bonds was searched. Its other bonds may part far sooner."}, {"member": "bare W(110)", "note": "C₃H₉Si* → CH₃* + C₂H₆Si*. No value is given, since a reaction is crossed far faster than any lasts, so that the rate would rest on what happens next. Its cell is the wider one. In C₃H₉Si* → CH₃* + C₂H₆Si* nothing was followed to the gas. Its products lie where the path ended, which may be far above their lowest places. So the molecule may decompose nearly as fast as it crosses that top. Only the scission of one of each molecule's Si–C bonds was searched. Its other bonds may part far sooner."}], "agreement": {"margin": 0.05, "all methods": {"on_each_member's_sign": {"agree": 2, "disagree": 0}, "on_each_pair's_order": {"agree": 1, "disagree": 0}}, "rev-vdW-DF2 against r²SCAN+rVV10": {"on_each_member's_sign": {"agree": 2, "disagree": 0}, "on_each_pair's_order": {"agree": 1, "disagree": 0}, "mean_difference": -0.265, "mean_absolute_difference_as_percent_of_the_mean_size": 22.8, "mean_absolute_difference_in_changes_between_members_as_percent_of_their_mean_size": 1.0}, "optB88-vdW against r²SCAN+rVV10": {"on_each_member's_sign": {"agree": 2, "disagree": 0}, "on_each_pair's_order": {"agree": 1, "disagree": 0}, "mean_difference": -0.015, "mean_absolute_difference_as_percent_of_the_mean_size": 1.3, "mean_absolute_difference_in_changes_between_members_as_percent_of_their_mean_size": 3.1}, "HSE06-D3(BJ) against r²SCAN+rVV10": {"on_each_member's_sign": {"agree": 2, "disagree": 0}, "on_each_pair's_order": {"agree": 1, "disagree": 0}, "mean_difference": 0.06, "mean_absolute_difference_as_percent_of_the_mean_size": 5.2, "mean_absolute_difference_in_changes_between_members_as_percent_of_their_mean_size": 6.1}, "ωB97M-V against r²SCAN+rVV10": {"on_each_member's_sign": {"agree": 2, "disagree": 0}, "on_each_pair's_order": {"agree": 1, "disagree": 0}, "mean_difference": 0.08, "mean_absolute_difference_as_percent_of_the_mean_size": 6.9, "mean_absolute_difference_in_changes_between_members_as_percent_of_their_mean_size": 0.0}}}]}